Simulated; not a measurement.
{"formula": "Ca2Cu2Al3", "space_group": "C2/m", "property": "optical response and colour of a metal", "method": {"name": "r²SCAN", "program": "dft", "known_error": "In our tests on 21 metals, its reflectance near 633 nm missed the measured one by 4 percentage points in the median, but by 19 to 28 in copper, TiN and AuAl₂, and in an earlier test by 38 in VN."}, "notes": ["The spectrum is that of independent particles, without local fields or spin–orbit coupling. The free electrons' damping isn't calculated, but taken as 0.1 eV. The transitions between bands are smeared by 0.1 eV, and their lifetimes, which would smooth peaks and dips, are left out.", "A reflectance is a flat surface's at normal incidence, and the colour is that of its mirror reflection in daylight. They and ε are means over polarisations. The film is free-standing and has that mean ε, and the sunlight is AM1.5G. The sphere is far smaller than the wavelength, and a value for a range is a mean over photon energy. The dip is the lowest clear local minimum from 390 to 750 nm, and its place is only rough.", "r²SCAN puts the filled d bands of Cu too high, so any transitions from them begin too low, in a true metal by some tenths of an eV.", "The lowest plasmon is taken as the first energy at which ε₁ rises through zero with an ε₂ under 2, or under 5 if that zero is sharp. The strongest peak of energy loss can lie far higher. Over 8 eV ε₁ often grazes zero, so the plasmon can be many eV wide, and another zero could have counted. Its energy hasn't been tested against measurement."], "values": {"unscreened_plasma_energy_of_free_electrons_eV": 4.7, "least_unscreened_plasma_energy_over_polarisations_eV": 4.05, "polarisation_of_plasmon_and_onset": "in the direction in which the crystal conducts best", "lowest_plasmon_eV": 12.99, "interband_onset_eV": null, "reflectance_percent": {"450 nm": 57, "550 nm": 56, "633 nm": 60, "650 nm": 60}, "permittivity_at_633_nm": {"ε1": -6.4, "ε2": 19}, "dip_in_reflectance": {"wavelength_nm": 500, "reflectance_percent": 53}, "interband_ε2": {"0.5 eV": 55, "0.75 eV": 27, "1 eV": 22, "1.25 eV": 21, "1.5 eV": 25, "2 eV": 18, "3 eV": 9.5, "5 eV": 5.2}, "plasmonic_quality_−ε1/ε2_at_633_nm": 0.33, "colour_CIELAB": {"L*": 80, "a*": 4, "b*": 1, "C*": 4}, "sunlight_absorbed_by_an_opaque_piece_percent": 39, "daylight_through_a_10_nm_film_percent": 27, "width_of_hyperbolic_range_eV": 0.0, "absorption_of_a_small_sphere_in_water_um2_per_um3": {"400 to 700 nm": 19, "700 to 1350 nm": 5.7}, "mean_interband_ε2_from_800_to_2500_nm": 27}, "structure": {"cell": {"a": 10.71, "b": 4.137, "c": 7.231, "beta": 121.03}, "sites": [["Ca", "4i", 0.3623, 0, 0.2297], ["Cu", "4i", 0.3735, 0, 0.7982], ["Al", "2a", 0, 0, 0], ["Al", "4i", 0.1491, 0, 0.4351]], "relaxed_in": "r²SCAN", "starting_structure": "a calculated one from the Alexandria database"}, "ground_state": {"method": "r²SCAN", "program": "dft", "energy_above_hull_meV_per_atom": 16, "magnetic_order": "none"}, "notes_on_the_results": {"notes": ["The free electrons' plasma energy is 4.70 eV (5.0 along b, 5.0 at 55° from c and 4.1 at 24° from a). The plasmon is given for light polarised in the direction in which the crystal conducts best. That polarisation's ε₁ first rises through zero at 1.27 eV, but with an ε₂ of 21 that is too damped to count as a plasmon. The lowest zero that is sharp, or has little loss, is the plasmon at 12.99 eV.", "For light polarised in the direction in which the crystal conducts best, the ε₂ of the transitions between bands is already over 1 at 0.3 eV, the lowest energy that is looked at, so no onset is given. A clear window, in which it stays under 1 just above the plasmon, is looked for only where the plasmon lies under 5 eV.", "At 633 nm, depending on the polarisation, the reflectance runs from 57 to 63%, a contrast of 5 points by the unrounded values.", "The absorption of a small sphere of it in water has no strong, clear peak between 0.5 and 5 eV, but rises to 107 μm² per μm³ by 5 eV. The sphere's plasmon needs ε₁ near −3.5 and a small ε₂.", "From 3.30 eV to 4.07 eV, ε₁ is negative for one polarisation and positive for another, and that is the widest of several such stretches. But to count as hyperbolic it has to be larger in size than ε₂ in both, and no such range is 0.05 eV wide. Within that stretch it comes nearest at 3.84 eV, where ε is −6.1 + 5.4i at 48° from c and 0.64 + 8.0i at 17° from a."]}, "run_times": {"this_property": ["r²SCAN single point with independent-particle optics (7 atoms, 450 k-points, 86 bands, k·p interpolation between the k-points): 1.7 min on 4 vCPUs (AMD EPYC)."]}}